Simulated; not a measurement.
{"formula": "Na2Cd(PO4)F", "space_group": "Pnma", "property": "infrared spectrum", "method": {"name": "r²SCAN, from the harmonic vibrations at Γ and the Born charges", "program": "dft", "known_error": "In our tests of r²SCAN on 200 measured infrared and Raman lines of 41 crystals, half of the frequencies were within 1.6% and nine in ten within 7%, soft ones worst, but no intensity was compared with a measurement."}, "notes": ["By symmetry, the optical modes are 16Ag + 11B1g + 16B2g + 11B3g, seen in Raman spectra alone; 15B1u + 10B2u + 15B3u, seen in infrared spectra alone; and 11Au, seen in neither.", "Only a few kinds of bond are examined in naming a mode's motion, so it may also stretch others.", "The lines are at their harmonic, transverse frequencies. Stability away from Γ wasn't calculated. Intensities are areas, averaged over directions and for a mole of the formula as it's written. A relative one has the largest as 100, and is null where symmetry forbids the line. Brackets give the direction of the field that is absorbed. Only the main shares of the kinetic energy are given.", "The remaining notes are on the crystal's structure and ground state.", "The gap in r²SCAN is typically 20 to 30% too narrow, by our tests."], "structure": {"cell": {"a": 5.359, "b": 6.852, "c": 12.262}, "sites": [["Na", "8d", 0.2398, 0.009, 0.1744], ["Cd", "4c", 0.2716, 0.25, 0.4085], ["P", "4c", 0.2862, 0.25, 0.9228], ["O", "4c", 0.0769, 0.25, 0.5702], ["O", "4c", 0.1795, 0.25, 0.0394], ["O", "8d", 0.1986, 0.0682, 0.8593], ["F", "4c", 0.0042, 0.25, 0.265]], "relaxed_in": "r²SCAN", "starting_structure": "a calculated one from the Materials Cloud three-dimensional crystals database, as copied in the data set Massive Atomic Diversity"}, "values": {"infrared_active_lines": 40, "strongest_line_cm-1": 1036, "its_intensity_km_per_mol": 992, "total_intensity_km_per_mol": 3982, "highest_polar_longitudinal_frequency_cm-1": 1126, "lines": [{"frequency_cm-1": 53, "symmetry": "B3g", "relative_intensity": null, "raman_active": true, "kinetic_energy": "Cd 52%, O 32%, Na 16%"}, {"frequency_cm-1": 70, "symmetry": "Au", "relative_intensity": null, "raman_active": false, "kinetic_energy": "Cd 67%, O 18%"}, {"frequency_cm-1": 70, "symmetry": "B1g", "relative_intensity": null, "raman_active": true, "kinetic_energy": "Cd 69%"}, {"frequency_cm-1": 73, "symmetry": "B1u (∥ c)", "relative_intensity": 0, "raman_active": false, "kinetic_energy": "Cd 56%, O 25%"}, {"frequency_cm-1": 77, "symmetry": "Ag", "relative_intensity": null, "raman_active": true, "kinetic_energy": "Cd 58%, Na 18%"}, {"frequency_cm-1": 97, "symmetry": "Ag", "relative_intensity": null, "raman_active": true, "kinetic_energy": "Cd 68%, O 16%"}, {"frequency_cm-1": 101, "symmetry": "B3g", "relative_intensity": null, "raman_active": true, "kinetic_energy": "O 61%, Cd 17%, Na 17%", "motion": "turns PO₄ groups"}, {"frequency_cm-1": 106, "symmetry": "B2g", "relative_intensity": null, "raman_active": true, "kinetic_energy": "Cd 87%"}, {"frequency_cm-1": 109, "symmetry": "B2g", "relative_intensity": null, "raman_active": true, "kinetic_energy": "Cd 79%"}, {"frequency_cm-1": 110, "symmetry": "B3u (∥ a)", "relative_intensity": 0, "raman_active": false, "kinetic_energy": "Cd 72%, O 15%"}, {"frequency_cm-1": 115, "symmetry": "B1g", "relative_intensity": null, "raman_active": true, "kinetic_energy": "O 76%, Na 20%", "motion": "turns PO₄ groups"}, {"frequency_cm-1": 121, "symmetry": "B2u (∥ b)", "relative_intensity": 2, "raman_active": false, "kinetic_energy": "Cd 39%, O 31%, Na 26%"}, {"frequency_cm-1": 124, "symmetry": "Au", "relative_intensity": null, "raman_active": false, "kinetic_energy": "O 56%, Na 26%"}, {"frequency_cm-1": 135, "symmetry": "Ag", "relative_intensity": null, "raman_active": true, "kinetic_energy": "Na 41%, O 28%"}, {"frequency_cm-1": 145, "symmetry": "B1g", "relative_intensity": null, "raman_active": true, "kinetic_energy": "Na 44%, O 30%, F 18%"}, {"frequency_cm-1": 148, "symmetry": "B1u (∥ c)", "relative_intensity": 2, "raman_active": false, "kinetic_energy": "Cd 43%, O 33%, Na 15%"}, {"frequency_cm-1": 149, "symmetry": "B3g", "relative_intensity": null, "raman_active": true, "kinetic_energy": "O 43%, Na 26%, P 15%"}, {"frequency_cm-1": 153, "symmetry": "B3u (∥ a)", "relative_intensity": 0, "raman_active": false, "kinetic_energy": "Na 42%, Cd 41%"}, {"frequency_cm-1": 153, "symmetry": "B2u (∥ b)", "relative_intensity": 0, "raman_active": false, "kinetic_energy": "Na 65%, O 32%"}, {"frequency_cm-1": 157, "symmetry": "Ag", "relative_intensity": null, "raman_active": true, "kinetic_energy": "O 47%, Na 26%, P 20%"}, {"frequency_cm-1": 162, "symmetry": "B1g", "relative_intensity": null, "raman_active": true, "kinetic_energy": "Na 67%, O 25%"}, {"frequency_cm-1": 163, "symmetry": "Au", "relative_intensity": null, "raman_active": false, "kinetic_energy": "Na 56%, O 22%, F 20%"}, {"frequency_cm-1": 164, "symmetry": "B2g", "relative_intensity": null, "raman_active": true, "kinetic_energy": "O 64%, P 25%", "motion": "shifts PO₄ groups"}, {"frequency_cm-1": 165, "symmetry": "B3u (∥ a)", "relative_intensity": 18, "raman_active": false, "kinetic_energy": "O 50%, P 16%", "motion": "shifts PO₄ groups"}, {"frequency_cm-1": 168, "symmetry": "Ag", "relative_intensity": null, "raman_active": true, "kinetic_energy": "F 28%, Cd 26%, Na 21%"}, {"frequency_cm-1": 168, "symmetry": "B2u (∥ b)", "relative_intensity": 0, "raman_active": false, "kinetic_energy": "O 50%, Na 50%"}, {"frequency_cm-1": 172, "symmetry": "B3g", "relative_intensity": null, "raman_active": true, "kinetic_energy": "Na 77%, F 16%"}, {"frequency_cm-1": 178, "symmetry": "B1u (∥ c)", "relative_intensity": 0, "raman_active": false, "kinetic_energy": "O 38%, Cd 35%, P 16%"}, {"frequency_cm-1": 178, "symmetry": "B2g", "relative_intensity": null, "raman_active": true, "kinetic_energy": "O 59%, P 26%", "motion": "shifts PO₄ groups"}, {"frequency_cm-1": 190, "symmetry": "Au", "relative_intensity": null, "raman_active": false, "kinetic_energy": "Na 67%, O 29%"}, {"frequency_cm-1": 197, "symmetry": "B1g", "relative_intensity": null, "raman_active": true, "kinetic_energy": "Na 57%, O 33%"}, {"frequency_cm-1": 202, "symmetry": "B2g", "relative_intensity": null, "raman_active": true, "kinetic_energy": "Na 66%, F 25%"}, {"frequency_cm-1": 202, "symmetry": "B2u (∥ b)", "relative_intensity": 4, "raman_active": false, "kinetic_energy": "Na 59%, O 25%"}, {"frequency_cm-1": 206, "symmetry": "B3u (∥ a)", "relative_intensity": 5, "raman_active": false, "kinetic_energy": "Na 35%, O 29%, P 18%"}, {"frequency_cm-1": 210, "symmetry": "B1u (∥ c)", "relative_intensity": 0, "raman_active": false, "kinetic_energy": "Na 80%"}, {"frequency_cm-1": 212, "symmetry": "B3g", "relative_intensity": null, "raman_active": true, "kinetic_energy": "Na 78%, O 19%"}, {"frequency_cm-1": 212, "symmetry": "B2g", "relative_intensity": null, "raman_active": true, "kinetic_energy": "Na 91%"}, {"frequency_cm-1": 214, "symmetry": "Au", "relative_intensity": null, "raman_active": false, "kinetic_energy": "Na 78%, O 18%"}, {"frequency_cm-1": 214, "symmetry": "Au", "relative_intensity": null, "raman_active": false, "kinetic_energy": "Na 51%, O 44%"}, {"frequency_cm-1": 219, "symmetry": "B1g", "relative_intensity": null, "raman_active": true, "kinetic_energy": "Na 87%"}, {"frequency_cm-1": 222, "symmetry": "B1u (∥ c)", "relative_intensity": 0, "raman_active": false, "kinetic_energy": "Na 85%"}, {"frequency_cm-1": 225, "symmetry": "B2g", "relative_intensity": null, "raman_active": true, "kinetic_energy": "Na 88%"}, {"frequency_cm-1": 226, "symmetry": "B3u (∥ a)", "relative_intensity": 2, "raman_active": false, "kinetic_energy": "F 46%, Na 28%, O 17%"}, {"frequency_cm-1": 230, "symmetry": "B3u (∥ a)", "relative_intensity": 6, "raman_active": false, "kinetic_energy": "Na 39%, O 37%, F 21%"}, {"frequency_cm-1": 233, "symmetry": "Ag", "relative_intensity": null, "raman_active": true, "kinetic_energy": "F 61%, Na 27%"}, {"frequency_cm-1": 235, "symmetry": "B3g", "relative_intensity": null, "raman_active": true, "kinetic_energy": "Na 60%, O 30%"}, {"frequency_cm-1": 239, "symmetry": "B2u (∥ b)", "relative_intensity": 13, "raman_active": false, "kinetic_energy": "Na 64%, O 28%"}, {"frequency_cm-1": 245, "symmetry": "Au", "relative_intensity": null, "raman_active": false, "kinetic_energy": "F 64%, O 17%"}, {"frequency_cm-1": 246, "symmetry": "B3g", "relative_intensity": null, "raman_active": true, "kinetic_energy": "F 61%, Na 24%"}, {"frequency_cm-1": 248, "symmetry": "B1u (∥ c)", "relative_intensity": 19, "raman_active": false, "kinetic_energy": "Na 58%, O 28%"}, {"frequency_cm-1": 249, "symmetry": "Ag", "relative_intensity": null, "raman_active": true, "kinetic_energy": "Na 72%, O 23%"}, {"frequency_cm-1": 249, "symmetry": "B3u (∥ a)", "relative_intensity": 4, "raman_active": false, "kinetic_energy": "F 58%, Na 22%, O 18%", "motion": "stretches Cd–F"}, {"frequency_cm-1": 253, "symmetry": "Ag", "relative_intensity": null, "raman_active": true, "kinetic_energy": "Na 73%, F 17%"}, {"frequency_cm-1": 254, "symmetry": "B3u (∥ a)", "relative_intensity": 0, "raman_active": false, "kinetic_energy": "Na 88%"}, {"frequency_cm-1": 268, "symmetry": "Ag", "relative_intensity": null, "raman_active": true, "kinetic_energy": "O 74%"}, {"frequency_cm-1": 270, "symmetry": "B2u (∥ b)", "relative_intensity": 19, "raman_active": false, "kinetic_energy": "F 46%, O 32%"}, {"frequency_cm-1": 271, "symmetry": "B2g", "relative_intensity": null, "raman_active": true, "kinetic_energy": "O 76%", "motion": "turns PO₄ groups"}, {"frequency_cm-1": 272, "symmetry": "B1u (∥ c)", "relative_intensity": 0, "raman_active": false, "kinetic_energy": "O 75%, Na 16%", "motion": "turns PO₄ groups"}, {"frequency_cm-1": 276, "symmetry": "Au", "relative_intensity": null, "raman_active": false, "kinetic_energy": "O 69%", "motion": "turns PO₄ groups"}, {"frequency_cm-1": 276, "symmetry": "B1g", "relative_intensity": null, "raman_active": true, "kinetic_energy": "O 51%, F 22%", "motion": "stretches Cd–O"}, {"frequency_cm-1": 276, "symmetry": "B3g", "relative_intensity": null, "raman_active": true, "kinetic_energy": "O 65%, Cd 17%", "motion": "stretches Cd–O"}, {"frequency_cm-1": 277, "symmetry": "Ag", "relative_intensity": null, "raman_active": true, "kinetic_energy": "F 67%", "motion": "stretches Cd–F"}, {"frequency_cm-1": 282, "symmetry": "B2u (∥ b)", "relative_intensity": 0, "raman_active": false, "kinetic_energy": "O 52%, F 30%", "motion": "stretches Cd–O"}, {"frequency_cm-1": 287, "symmetry": "B1u (∥ c)", "relative_intensity": 16, "raman_active": false, "kinetic_energy": "F 80%", "motion": "stretches Cd–F"}, {"frequency_cm-1": 287, "symmetry": "B1g", "relative_intensity": null, "raman_active": true, "kinetic_energy": "F 52%, O 28%"}, {"frequency_cm-1": 301, "symmetry": "B3u (∥ a)", "relative_intensity": 2, "raman_active": false, "kinetic_energy": "O 37%, F 27%, Cd 16%"}, {"frequency_cm-1": 339, "symmetry": "B2g", "relative_intensity": null, "raman_active": true, "kinetic_energy": "F 68%, Na 23%"}, {"frequency_cm-1": 378, "symmetry": "B1u (∥ c)", "relative_intensity": 3, "raman_active": false, "kinetic_energy": "F 97%", "motion": "stretches Cd–F"}, {"frequency_cm-1": 390, "symmetry": "B2g", "relative_intensity": null, "raman_active": true, "kinetic_energy": "F 89%", "motion": "stretches Cd–F"}, {"frequency_cm-1": 399, "symmetry": "Au", "relative_intensity": null, "raman_active": false, "kinetic_energy": "O 98%", "motion": "bends PO₄ groups"}, {"frequency_cm-1": 400, "symmetry": "B2u (∥ b)", "relative_intensity": 0, "raman_active": false, "kinetic_energy": "O 98%", "motion": "bends PO₄ groups"}, {"frequency_cm-1": 407, "symmetry": "B1g", "relative_intensity": null, "raman_active": true, "kinetic_energy": "O 99%", "motion": "bends PO₄ groups"}, {"frequency_cm-1": 408, "symmetry": "B3g", "relative_intensity": null, "raman_active": true, "kinetic_energy": "O 98%", "motion": "bends PO₄ groups"}, {"frequency_cm-1": 455, "symmetry": "Ag", "relative_intensity": null, "raman_active": true, "kinetic_energy": "O 99%", "motion": "bends PO₄ groups"}, {"frequency_cm-1": 463, "symmetry": "B2g", "relative_intensity": null, "raman_active": true, "kinetic_energy": "O 94%", "motion": "bends PO₄ groups"}, {"frequency_cm-1": 463, "symmetry": "B3u (∥ a)", "relative_intensity": 1, "raman_active": false, "kinetic_energy": "O 98%", "motion": "bends PO₄ groups"}, {"frequency_cm-1": 465, "symmetry": "B1u (∥ c)", "relative_intensity": 0, "raman_active": false, "kinetic_energy": "O 97%", "motion": "bends PO₄ groups"}, {"frequency_cm-1": 542, "symmetry": "B2u (∥ b)", "relative_intensity": 10, "raman_active": false, "kinetic_energy": "O 71%, P 28%", "motion": "bends PO₄ groups"}, {"frequency_cm-1": 543, "symmetry": "Au", "relative_intensity": null, "raman_active": false, "kinetic_energy": "O 71%, P 28%", "motion": "bends PO₄ groups"}, {"frequency_cm-1": 556, "symmetry": "B3u (∥ a)", "relative_intensity": 10, "raman_active": false, "kinetic_energy": "O 73%, P 27%", "motion": "bends PO₄ groups"}, {"frequency_cm-1": 560, "symmetry": "B1u (∥ c)", "relative_intensity": 0, "raman_active": false, "kinetic_energy": "O 74%, P 26%", "motion": "bends PO₄ groups"}, {"frequency_cm-1": 561, "symmetry": "B1g", "relative_intensity": null, "raman_active": true, "kinetic_energy": "O 77%, P 23%", "motion": "bends PO₄ groups"}, {"frequency_cm-1": 562, "symmetry": "B3g", "relative_intensity": null, "raman_active": true, "kinetic_energy": "O 76%, P 23%", "motion": "bends PO₄ groups"}, {"frequency_cm-1": 562, "symmetry": "Ag", "relative_intensity": null, "raman_active": true, "kinetic_energy": "O 74%, P 25%", "motion": "bends PO₄ groups"}, {"frequency_cm-1": 568, "symmetry": "B2g", "relative_intensity": null, "raman_active": true, "kinetic_energy": "O 74%, P 24%", "motion": "bends PO₄ groups"}, {"frequency_cm-1": 588, "symmetry": "B1u (∥ c)", "relative_intensity": 11, "raman_active": false, "kinetic_energy": "O 76%, P 23%", "motion": "bends PO₄ groups"}, {"frequency_cm-1": 599, "symmetry": "B2g", "relative_intensity": null, "raman_active": true, "kinetic_energy": "O 78%, P 19%", "motion": "bends PO₄ groups"}, {"frequency_cm-1": 603, "symmetry": "Ag", "relative_intensity": null, "raman_active": true, "kinetic_energy": "O 80%, P 20%", "motion": "bends PO₄ groups"}, {"frequency_cm-1": 609, "symmetry": "B3u (∥ a)", "relative_intensity": 1, "raman_active": false, "kinetic_energy": "O 82%, P 17%", "motion": "bends PO₄ groups"}, {"frequency_cm-1": 928, "symmetry": "Ag", "relative_intensity": null, "raman_active": true, "kinetic_energy": "O 87%", "motion": "stretches P–O"}, {"frequency_cm-1": 929, "symmetry": "B2g", "relative_intensity": null, "raman_active": true, "kinetic_energy": "O 88%", "motion": "stretches P–O"}, {"frequency_cm-1": 932, "symmetry": "B1u (∥ c)", "relative_intensity": 0, "raman_active": false, "kinetic_energy": "O 93%", "motion": "stretches P–O"}, {"frequency_cm-1": 932, "symmetry": "B3u (∥ a)", "relative_intensity": 15, "raman_active": false, "kinetic_energy": "O 92%", "motion": "stretches P–O"}, {"frequency_cm-1": 991, "symmetry": "B3u (∥ a)", "relative_intensity": 72, "raman_active": false, "kinetic_energy": "O 65%, P 35%", "motion": "stretches P–O antisymmetrically"}, {"frequency_cm-1": 991, "symmetry": "Ag", "relative_intensity": null, "raman_active": true, "kinetic_energy": "O 70%, P 30%", "motion": "stretches P–O antisymmetrically"}, {"frequency_cm-1": 993, "symmetry": "B2g", "relative_intensity": null, "raman_active": true, "kinetic_energy": "O 69%, P 31%", "motion": "stretches P–O antisymmetrically"}, {"frequency_cm-1": 993, "symmetry": "B1u (∥ c)", "relative_intensity": 0, "raman_active": false, "kinetic_energy": "O 64%, P 36%", "motion": "stretches P–O antisymmetrically"}, {"frequency_cm-1": 1022, "symmetry": "Au", "relative_intensity": null, "raman_active": false, "kinetic_energy": "O 58%, P 42%", "motion": "stretches P–O antisymmetrically"}, {"frequency_cm-1": 1025, "symmetry": "B3g", "relative_intensity": null, "raman_active": true, "kinetic_energy": "O 58%, P 42%", "motion": "stretches P–O antisymmetrically"}, {"frequency_cm-1": 1031, "symmetry": "Ag", "relative_intensity": null, "raman_active": true, "kinetic_energy": "O 57%, P 43%", "motion": "stretches P–O antisymmetrically"}, {"frequency_cm-1": 1032, "symmetry": "B2g", "relative_intensity": null, "raman_active": true, "kinetic_energy": "O 57%, P 42%", "motion": "stretches P–O antisymmetrically"}, {"frequency_cm-1": 1036, "symmetry": "B2u (∥ b)", "relative_intensity": 100, "raman_active": false, "kinetic_energy": "O 57%, P 42%", "motion": "stretches P–O antisymmetrically"}, {"frequency_cm-1": 1040, "symmetry": "B1g", "relative_intensity": null, "raman_active": true, "kinetic_energy": "O 57%, P 43%", "motion": "stretches P–O antisymmetrically"}, {"frequency_cm-1": 1071, "symmetry": "B1u (∥ c)", "relative_intensity": 62, "raman_active": false, "kinetic_energy": "O 58%, P 41%", "motion": "stretches P–O antisymmetrically"}, {"frequency_cm-1": 1124, "symmetry": "B3u (∥ a)", "relative_intensity": 0, "raman_active": false, "kinetic_energy": "O 58%, P 42%", "motion": "stretches P–O antisymmetrically"}]}, "ground_state": {"method": "r²SCAN", "program": "dft", "energy_above_hull_meV_per_atom": 0, "magnetic_order": "none"}, "notes_on_the_results": {"notes": ["The Born charges, as means over directions and each element's atoms, are 1.09 for Na, 2.38 for Cd, 3.24 for P, −1.65 for O and −1.20 for F. A line's dipole needn't follow from the mean Born charges, since their principal values run from −2.61 to −1.14 for O and from −1.68 to −0.94 for F."]}, "run_times": {"this_property": ["r²SCAN DFPT Γ-point phonons, permittivity and Born charges with their ground state (36 atoms, 24 k-points, further k-points of its own for the field's response): 83 s on 16 vCPUs (AMD EPYC)."]}}